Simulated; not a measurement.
{"formula": "AgSbH2Cl8", "space_group": "C2/m", "property": "Bader charges", "method": {"name": "r²SCAN+rVV10, with Bader's analysis of the density", "program": "our DFT code", "known_error": "In our tests on over 100 crystals, our DFT code's and VASP's mean charges of an element differed by 0.01 e in the median, and by about 0.3 e at most, in perchlorates, where our DFT code's match a calculation with all the electrons."}, "notes": ["Sites are numbered by element in the order of the structure's list, and are given only where an element's atoms differ by 0.05 e or more.", "A Bader charge is not an oxidation state: in a salt it's usually smaller, and in an alloy it also counts how the atoms share the space.", "Our own script averages the atoms' charges, and gives any maximum of the density on a bond between two like atoms of a non-metal or metalloid to those atoms.", "The values leave out spin–orbit coupling.", "The remaining notes are on the crystal's structure and ground state.", "r²SCAN+rVV10 puts Cu's and Ag's filled d levels too high, so such a compound's gap is typically 1 to 2 eV too narrow, and can close."], "values": {"mean_charges_e": {"Ag": 0.64, "Sb": 2.34, "H": 0.36, "Cl": -0.46}, "charges_of_unlike_sites_e": {"Cl1": -0.5, "Cl2": -0.33, "Cl3": -0.51}, "mean_basin_volumes_Å3": {"Ag": 19.6, "Sb": 12.3, "H": 3.9, "Cl": 30.0}}, "structure": {"cell": {"a": 9.925, "b": 7.464, "c": 7.568, "beta": 91.3}, "sites": [["Ag", "2a", 0, 0, 0], ["Sb", "2c", 0, 0, 0.5], ["H", "4i", 0.2792, 0, 0.8172], ["Cl", "4i", 0.2395, 0, 0.5062], ["Cl", "4i", 0.285, 0, 0.9888], ["Cl", "8j", 0.0011, 0.2291, 0.7239]], "relaxed_in": "r²SCAN+rVV10", "starting_structure": "a calculated one from the Alexandria database"}, "ground_state": {"method": "r²SCAN+rVV10", "program": "our DFT code", "energy_above_hull_meV_per_atom": 7, "magnetic_order": "none"}, "notes_on_the_results": {"notes": ["The remaining notes are on the crystal's structure and ground state.", "The crystal's relaxation began in space group P-1 with 12 atoms in the primitive cell, and ended within 0.03 Å of the higher symmetry of space group C2/m."]}, "run_times": {"this_property": ["Our DFT code, r²SCAN+rVV10 single point with Bader charges (12 atoms, 144 k-points): 22 s on 16 vCPUs (Intel Xeon)."]}}